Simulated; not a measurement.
{"material": "amorphous SiO₂/largely crystalline HfO₂ with an oxide layer of Zr, at 10.9×10¹⁴ cations/cm²", "family": "thinner and thicker dipole layers between amorphous silica and largely crystalline hafnia", "design": {"dopant": "Zr", "codopant": null, "share": 50, "cations": 12}, "added_cations_1e14_per_cm2": {"Zr": 10.88}, "method": "Learned potentials made this structure. NEP89 quenched the two films, and PET-MAD relaxed them, and then, with every mass set to 25 u, melted the middle of the stack at 5000 K, held it at 3200 K for 4.5 ps, cooled it to 1400 K in 9 ps and then to 100 K, and relaxed it. r²SCAN at 500 eV (PAW, Γ point, dipole correction) then relaxed it for up to 12 steps, towards 0.12 eV/Å. Atoms tagged 0 stayed where the potentials put them, and those tagged 2 moved as one body. The undoped stacks' and crystalline oxides' values were calculated beforehand in the DFT code, with the same PAW files. A threshold shift is the vacuum step of a blank, which is the same stack with a layer of HfO₂, less this stack's. The blank's layer has as many cations as this one. What HSE06 adds to the blank is taken from a blank with eight. No cell was tested for whether bonds still join the silica to the hafnia.", "check_against_measurements": "At this dose the method failed its check. With La, Al and Y, mean shifts from the blank were 0.37 V off, where predicting no shift gives 0.29, though the three came out in the measured order. From the stack with no layer, which wasn't the check's zero, they were 0.20 V off. The measured values were interpolated or scaled from other doses, and the other elements and quantities are unchecked at this one. No measured shift was compared for Zr.", "limits": "There is no silicon channel, gate metal or fixed charge, and the layer was put at the interface by hand. The potentials have no explicit long-range electrostatics. PET-MAD's energies favour large dipoles more than r²SCAN's do, so it probably exaggerates differences between layers. The slab's free faces can set its gap. The melt's height is fixed by an assumed volume for each oxide, which the added thickness mostly repeats.", "note": "This is one small glass. Its step scatters from glass to glass by 0.6 to 1.2 V, depending on the layer, so only the mean of many is a prediction. A state's shares are as the DFT code divides it among the atoms, and another division would give other shares.", "zero_of_the_shifts": "The blank only adds HfO₂ to HfO₂, which should shift nothing, yet its vacuum step lies 0.41 ± 0.05 V from that of the stack with no layer, for an unknown cause. So the zero of these shifts is unsure by about that much, and those from the blank were mostly more negative than the measured ones. This layer's mean shift is negative from the blank and positive from the stack with no layer, so the calculation doesn't show which way it moves a threshold.", "threshold_shift_of_all_cells_V": {"mean": -0.118, "standard_error": 0.066, "cells": 128, "mean_from_the_stack_with_no_layer": 0.292}, "r2SCAN": {"vacuum_step_hafnia_less_silica_eV": -0.863, "slab_gap_eV": 4.128, "highest_filled_state_shares": {"Si": 0.0, "O": 0.94, "Hf": 0.03, "Zr": 0.03}, "lowest_empty_state_shares": {"Si": 0.01, "O": 0.29, "Hf": 0.01, "Zr": 0.69}, "threshold_shift_V": -0.4, "largest_force_left_eV_per_angstrom": 0.083, "dopants": {"Zr": {"effective_coordination_number": 4.72, "oxygen_bond_angstrom": 2.043, "share_of_its_oxygens_on_Si": 0.17, "share_of_its_oxygens_on_Hf": 0.47}}, "Si_O_Si_bridges": 45, "oxygens_on_one_Si": 6, "O_O_bonds": 0}, "structure_from_the_learned_potentials": {"cell_angstrom": [10.5, 10.5, 31.0], "elements": "Si Si O O Si O Si O Si Si O O O O O O Si O O Si O O Si O O O O O Si O O O O Si O O Si Si O O Si O Si Si O O Si Si O O O O O O Si O O O O O O O Si O O Si O Si Si O O Si O O O Hf Hf O Hf Hf O Hf Hf O O O O O O Hf O O O O O O O O O Hf Hf O O O Hf Hf O O O Hf O O O O Hf O Hf O O Hf Hf O Hf Hf Hf Hf O O O O O Hf O Hf O O O O O Hf O O O Hf O O O O O O O Zr O Zr O Zr O Zr Zr O Zr O O Zr O O Zr O Zr O Zr O O O O Zr O Zr O O", "tags": "101011110001111000100001101100000001100111100011101010011100011000010001112212221112122122111221222121121112122221211122121121211122221121211122111111111111111111111111111111111111", "positions_angstrom": [[0.017, 3.579, 12.149], [3.743, 7.962, 6.387], [10.186, 7.602, 13.095], [6.683, 7.696, 8.282], [9.592, 6.446, 12.175], [1.295, 7.85, 9.704], [6.088, 9.61, 12.204], [2.668, 5.578, 9.365], [7.82, 4.75, 7.44], [2.595, 2.684, 7.716], [5.491, 1.182, 6.553], [3.877, 3.703, 13.255], [3.11, 6.167, 12.637], [6.97, 0.322, 12.804], [6.112, 9.82, 10.576], [7.615, 5.301, 8.958], [2.109, 6.927, 8.696], [10.08, 1.79, 8.552], [6.295, 6.765, 10.694], [6.416, 6.373, 9.166], [4.412, 10.348, 8.515], [3.906, 3.559, 8.035], [4.159, 0.345, 6.979], [10.263, 10.448, 13.115], [6.664, 8.189, 12.748], [9.396, 4.462, 7.276], [5.591, 5.588, 12.865], [4.147, 0.951, 10.865], [6.806, 7.455, 6.67], [1.114, 6.364, 7.564], [6.284, 1.548, 9.05], [2.072, 2.208, 9.152], [2.573, 7.153, 5.534], [4.028, 4.717, 9.156], [5.128, 5.672, 8.503], [10.457, 3.501, 10.516], [10.188, 8.06, 9.777], [6.64, 1.864, 7.484], [7.368, 5.939, 6.414], [1.583, 5.762, 15.326], [2.623, 2.753, 13.652], [10.44, 5.135, 12.56], [0.505, 10.228, 11.696], [9.496, 8.738, 6.742], [3.752, 9.564, 6.087], [1.523, 3.654, 7.043], [3.431, 0.205, 12.149], [0.556, 2.188, 9.754], [4.376, 4.431, 10.745], [0.493, 5.216, 5.347], [8.081, 6.018, 12.651], [6.892, 3.44, 7.207], [9.296, 2.902, 13.05], [9.544, 8.254, 8.303], [1.056, 6.641, 5.972], [9.54, 6.813, 10.593], [10.045, 9.335, 10.744], [0.494, 1.135, 10.941], [3.296, 7.754, 7.951], [2.926, 1.389, 6.826], [8.011, 1.134, 7.087], [3.081, 1.22, 13.341], [4.165, 4.982, 12.307], [10.473, 7.84, 5.79], [5.292, 7.533, 6.054], [9.605, 1.288, 7.058], [10.063, 10.273, 6.677], [5.262, 0.449, 9.758], [0.107, 3.94, 6.339], [7.954, 8.522, 6.2], [10.096, 2.412, 5.95], [6.632, 6.638, 12.26], [8.525, 9.92, 15.13], [0.668, 9.233, 21.948], [1.96, 4.05, 23.836], [8.68, 0.549, 25.218], [7.02, 2.219, 19.753], [4.679, 7.555, 23.643], [3.433, 0.551, 25.228], [6.094, 2.301, 24.117], [5.86, 9.388, 22.009], [1.972, 9.272, 20.086], [1.862, 2.352, 20.17], [9.931, 4.053, 23.632], [3.166, 3.939, 19.865], [9.93, 0.552, 23.636], [4.729, 2.305, 25.594], [8.666, 9.158, 21.617], [4.679, 0.555, 23.64], [0.847, 5.801, 24.118], [8.554, 3.532, 20.299], [3.986, 3.982, 16.615], [0.37, 2.289, 21.912], [9.928, 7.552, 23.633], [1.96, 7.553, 23.838], [8.308, 2.013, 15.331], [9.978, 2.304, 25.592], [7.538, 9.302, 25.642], [7.537, 5.797, 25.647], [7.26, 9.395, 20.166], [6.094, 9.301, 24.12], [5.804, 0.454, 19.932], [6.972, 4.338, 15.81], [2.287, 2.302, 25.653], [9.844, 7.519, 21.428], [9.905, 0.398, 21.548], [5.845, 5.74, 21.893], [2.288, 9.302, 25.652], [0.745, 7.574, 19.916], [3.432, 7.552, 25.23], [7.209, 0.551, 23.826], [4.679, 4.059, 23.642], [1.959, 0.552, 23.84], [3.256, 2.273, 21.74], [0.847, 2.301, 24.121], [0.575, 5.87, 22.024], [9.807, 3.771, 18.442], [8.561, 7.581, 19.569], [9.979, 9.298, 25.592], [8.683, 7.548, 25.219], [9.809, 4.259, 21.646], [7.536, 2.299, 25.641], [4.515, 0.599, 21.527], [4.559, 7.556, 21.521], [0.846, 9.301, 24.121], [2.099, 5.802, 19.809], [7.21, 4.051, 23.827], [0.217, 0.798, 16.691], [8.307, 5.269, 18.359], [8.191, 0.884, 20.731], [7.206, 7.549, 23.834], [3.432, 4.051, 25.229], [9.978, 5.799, 25.589], [8.682, 4.049, 25.217], [0.423, 5.587, 18.126], [5.818, 2.142, 17.979], [4.729, 5.802, 25.604], [3.355, 9.367, 21.561], [2.286, 5.802, 25.649], [4.504, 4.05, 21.434], [2.394, 9.141, 18.081], [5.213, 9.217, 17.886], [4.731, 9.304, 25.598], [6.092, 5.799, 24.125], [8.492, 2.209, 18.168], [8.556, 5.887, 21.495], [1.389, 8.765, 14.866], [3.341, 0.629, 16.465], [3.863, 7.494, 15.761], [5.959, 4.083, 19.77], [6.075, 7.666, 20.168], [1.977, 4.244, 16.67], [9.056, 6.661, 15.797], [4.514, 0.516, 18.03], [0.714, 0.482, 20.001], [8.692, 4.071, 15.035], [4.532, 9.636, 12.693], [9.558, 6.963, 17.824], [4.214, 7.456, 17.747], [3.239, 0.753, 19.662], [1.695, 10.041, 16.466], [1.27, 2.906, 18.181], [10.025, 3.91, 16.378], [9.794, 8.327, 14.964], [5.866, 2.339, 21.828], [7.976, 9.982, 18.385], [8.816, 0.546, 16.96], [0.61, 4.149, 20.155], [5.703, 4.18, 17.357], [2.08, 9.828, 11.821], [8.604, 0.93, 13.688], [2.031, 2.952, 15.109], [1.456, 3.049, 12.566], [2.844, 5.872, 17.981], [10.249, 8.7, 16.966], [7.1, 5.897, 19.98], [5.704, 6.115, 18.058], [2.546, 7.086, 14.387], [3.344, 5.814, 21.536], [3.377, 7.58, 19.794]]}, "structure_after_r2SCAN": {"cell_angstrom": [10.5, 10.5, 31.0], "elements": "Si Si O O Si O Si O Si Si O O O O O O Si O O Si O O Si O O O O O Si O O O O Si O O Si Si O O Si O Si Si O O Si Si O O O O O O Si O O O O O O O Si O O Si O Si Si O O Si O O O Hf Hf O Hf Hf O Hf Hf O O O O O O Hf O O O O O O O O O Hf Hf O O O Hf Hf O O O Hf O O O O Hf O Hf O O Hf Hf O Hf Hf Hf Hf O O O O O Hf O Hf O O O O O Hf O O O Hf O O O O O O O Zr O Zr O Zr O Zr Zr O Zr O O Zr O O Zr O Zr O Zr O O O O Zr O Zr O O", "tags": "101011110001111000100001101100000001100111100011101010011100011000010001112212221112122122111221222121121112122221211122121121211122221121211122111111111111111111111111111111111111", "positions_angstrom": [[0.141, 3.675, 12.018], [3.743, 7.962, 6.387], [10.49, 7.745, 12.949], [6.683, 7.696, 8.282], [9.746, 6.576, 12.191], [1.317, 7.876, 9.69], [6.052, 9.631, 12.226], [2.674, 5.582, 9.381], [7.82, 4.75, 7.44], [2.595, 2.684, 7.716], [5.491, 1.182, 6.553], [4.069, 3.69, 13.114], [3.502, 6.295, 12.424], [6.97, 0.313, 12.823], [6.077, 9.816, 10.592], [7.615, 5.301, 8.958], [2.109, 6.927, 8.696], [10.08, 1.79, 8.552], [6.4, 6.788, 10.696], [6.416, 6.373, 9.166], [4.412, 10.348, 8.515], [3.906, 3.559, 8.035], [4.159, 0.345, 6.979], [10.323, 10.447, 13.043], [6.544, 8.19, 12.773], [9.396, 4.462, 7.276], [5.873, 5.438, 12.793], [4.193, 1.03, 10.862], [6.806, 7.455, 6.67], [1.114, 6.364, 7.564], [6.284, 1.548, 9.05], [2.072, 2.208, 9.152], [2.573, 7.153, 5.534], [4.028, 4.717, 9.156], [5.128, 5.672, 8.503], [10.538, 3.657, 10.387], [10.214, 8.098, 9.759], [6.64, 1.864, 7.484], [7.368, 5.939, 6.414], [2.1, 6.202, 15.025], [2.727, 2.897, 13.51], [10.463, 5.182, 12.595], [0.522, 10.31, 11.596], [9.496, 8.738, 6.742], [3.752, 9.564, 6.087], [1.523, 3.654, 7.043], [3.414, 0.288, 12.101], [0.554, 2.262, 9.722], [4.506, 4.383, 10.672], [0.493, 5.216, 5.347], [8.241, 6.242, 12.735], [6.892, 3.44, 7.207], [9.451, 2.913, 12.857], [9.544, 8.254, 8.303], [1.056, 6.641, 5.972], [9.592, 6.859, 10.595], [10.068, 9.442, 10.623], [0.414, 1.281, 10.969], [3.296, 7.754, 7.951], [2.926, 1.389, 6.826], [8.011, 1.134, 7.087], [3.0, 1.291, 13.288], [4.405, 4.978, 12.214], [10.473, 7.84, 5.79], [5.292, 7.533, 6.054], [9.605, 1.288, 7.058], [10.063, 10.273, 6.677], [5.266, 0.459, 9.756], [0.107, 3.94, 6.339], [7.954, 8.522, 6.2], [10.096, 2.412, 5.95], [6.748, 6.668, 12.263], [8.857, 10.182, 15.083], [1.3, 9.664, 21.571], [2.607, 4.49, 23.481], [9.326, 0.988, 24.863], [7.561, 2.624, 19.468], [5.325, 7.994, 23.288], [4.08, 0.991, 24.873], [6.74, 2.74, 23.762], [6.477, 9.813, 21.674], [2.575, 9.729, 19.734], [2.428, 2.791, 19.815], [10.577, 4.493, 23.277], [3.751, 4.364, 19.498], [10.576, 0.992, 23.281], [5.376, 2.744, 25.239], [9.294, 9.594, 21.348], [5.325, 0.994, 23.285], [1.493, 6.241, 23.763], [9.127, 3.901, 20.027], [4.372, 4.315, 16.27], [1.009, 2.72, 21.548], [10.574, 7.992, 23.278], [2.606, 7.993, 23.483], [8.504, 2.237, 15.148], [10.624, 2.743, 25.237], [8.184, 9.742, 25.287], [8.183, 6.236, 25.292], [7.873, 9.814, 19.904], [6.74, 9.741, 23.765], [6.373, 0.831, 19.588], [7.356, 4.703, 15.633], [2.933, 2.741, 25.298], [10.452, 7.949, 21.087], [10.507, 0.831, 21.199], [6.467, 6.196, 21.547], [2.934, 9.741, 25.297], [1.296, 8.001, 19.486], [4.078, 7.991, 24.874], [7.855, 0.99, 23.471], [5.326, 4.498, 23.287], [2.605, 0.991, 23.484], [3.878, 2.737, 21.401], [1.493, 2.74, 23.766], [1.212, 6.326, 21.663], [10.302, 4.192, 18.138], [9.125, 8.037, 19.325], [10.625, 9.737, 25.237], [9.329, 7.987, 24.864], [10.403, 4.702, 21.304], [8.182, 2.738, 25.286], [5.103, 1.039, 21.183], [5.15, 8.013, 21.176], [1.492, 9.74, 23.766], [2.689, 6.235, 19.481], [7.856, 4.491, 23.472], [0.729, 1.132, 16.208], [8.954, 5.738, 18.161], [8.764, 1.285, 20.423], [7.852, 7.989, 23.479], [4.078, 4.49, 24.874], [10.624, 6.238, 25.234], [9.328, 4.488, 24.862], [1.019, 5.928, 17.691], [6.29, 2.556, 17.714], [5.375, 6.242, 25.249], [3.957, 9.811, 21.229], [2.932, 6.241, 25.294], [5.096, 4.479, 21.083], [3.096, 9.701, 17.734], [5.841, 9.648, 17.44], [5.377, 9.743, 25.243], [6.738, 6.238, 23.77], [9.005, 2.611, 17.893], [9.172, 6.317, 21.173], [1.945, 9.142, 14.482], [3.925, 1.082, 16.064], [4.443, 7.85, 15.459], [6.524, 4.51, 19.449], [6.615, 8.129, 19.792], [2.411, 4.694, 16.372], [9.53, 7.219, 15.695], [5.021, 0.88, 17.674], [1.268, 0.905, 19.626], [8.974, 4.236, 14.753], [4.473, 9.687, 12.696], [10.216, 7.433, 17.602], [4.834, 7.897, 17.437], [3.804, 1.185, 19.376], [2.287, 10.469, 16.053], [1.752, 3.283, 17.874], [10.33, 4.263, 16.06], [10.324, 8.742, 14.757], [6.488, 2.76, 21.473], [8.632, 10.34, 18.13], [9.351, 0.966, 16.733], [1.18, 4.628, 19.807], [6.042, 4.559, 17.132], [2.102, 9.942, 11.624], [8.655, 1.02, 13.58], [2.173, 3.27, 14.93], [1.635, 3.244, 12.355], [3.443, 6.322, 17.67], [11.027, 9.066, 16.678], [7.668, 6.361, 19.665], [6.268, 6.513, 17.777], [3.119, 7.484, 14.089], [3.971, 6.245, 21.167], [3.931, 8.044, 19.47]]}, "run_times": ["melt and quench of 2 cells with the learned potential PET-MAD, 64 runs (180 atoms): 3,702 to 5,894 s each on 4 vCPUs (AMD EPYC, Intel Xeon).", "r²SCAN relaxation, 128 runs (180 atoms): 91 to 1,520 s each on 16 vCPUs (AMD EPYC, Intel Xeon).", "HSE06 single point, 4 runs (180 atoms): 464 to 622 s each on 16 vCPUs (AMD EPYC)."]}